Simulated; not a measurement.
{"formula": "Hg2TeO3", "space_group": "Pma2", "property": "effective masses", "method": {"name": "r²SCAN+rVV10 without spin–orbit coupling or phonons, as the bare bands' conductivity masses, averaged over each edge's carriers at 300 K", "program": "The DFT code and BoltzTraP2 26.3.1", "known_error": "In our tests against HSE06 with spin–orbit coupling, r²SCAN's mean masses were 8% off for the electrons of 12 semiconductors and 13% off for the holes of nine, which were mostly too light."}, "notes": ["A carrier's mass is the harmonic mean over directions.", "The distance to the next band is the least at one k-point, among the states within 0.1 eV of the edge.", "Spin–orbit coupling on its heavy atoms can change the masses markedly.", "Coordinates of k are in the reciprocal axes of the conventional cell.", "The remaining notes are on the crystal's structure and ground state.", "The gap in r²SCAN+rVV10 is typically 20 to 30% too narrow, by our tests."], "structure": {"cell": {"a": 11.258, "b": 5.841, "c": 3.546}, "sites": [["Hg", "4d", 0.0605, 0.1849, 0], ["Te", "2c", 0.25, 0.5612, 0.4166], ["O", "2c", 0.25, 0.2491, 0.5208], ["O", "4d", 0.1244, 0.5339, 0.053]], "relaxed_in": "r²SCAN+rVV10", "starting_structure": "a calculated one from the Materials Project"}, "values": {"electron_mass_mₑ": 0.64, "electron_masses_by_direction_mₑ": {"along b": 0.55, "along c": 0.55, "along a": 0.92}, "electron_density_of_states_mass_mₑ": 0.64, "effective_density_of_conduction_states_at_300_K_per_cm3": 1.3e+19, "conduction_bottom_at": "zone-boundary point k = (0, 0.5, 0)", "distance_to_the_next_conduction_band_eV": 0.19, "hole_mass_mₑ": 0.86, "hole_masses_by_direction_mₑ": {"along c": 0.48, "along a": 0.85, "along b": 3.9}, "hole_density_of_states_mass_mₑ": 1.1, "effective_density_of_valence_states_at_300_K_per_cm3": 3.1e+19, "valence_top_at": "zone-boundary point k = (0, 0, 0.5)", "distance_to_the_next_valence_band_eV": 0.42}, "ground_state": {"method": "r²SCAN+rVV10", "program": "dft", "energy_above_hull_meV_per_atom": 46, "magnetic_order": "none"}, "notes_on_the_results": {"notes": ["The remaining notes are on the crystal's structure and ground state.", "The crystal lies 46 meV per atom above another structure of this formula, one built by analogy with a form of Hg₂SeO₃, in space group Ibam."]}, "run_times": {"this_property": ["r²SCAN+rVV10 single point with band energies, 6 runs (12 atoms, 48 k-points): from 11 s (bands at 54 k-points) to 24 s (bands at 320 k-points) on 16 vCPUs (AMD EPYC), summing to 1.8 min.", "BoltzTraP2, band interpolation and Boltzmann transport (12 atoms, 4 bands, 531 irreducible k-points): 19 s on 4 vCPUs (AMD EPYC).", "Together these used 30 vCPU-minutes."]}}